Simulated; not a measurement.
{"formula": "GeSi7", "space_group": "P-43m", "property": "point defect", "of": {"defect": "Si vacancy", "site": ["Si", "3c", 0, 0.5, 0.5]}, "method": {"name": "r²SCAN supercell at one k-point, searched from several starting structures in PBEsol, corrected for its size, and set against HSE06's band edges", "program": "VASP 6.6.1, with our DFT code for the band edges and the permittivity, and pydefect 0.10.1 for the correction", "known_error": "This sort of defect wasn't checked systematically, but donors' levels deeper than 0.1 eV were 0.4 eV from measured ones on average, and anion vacancies' 0.6 eV; formation energies were 0.5 eV off for Schottky and Frenkel pairs, nearly all in halides, and a like calculation of neutral oxygen vacancies was 0.8 eV off."}, "caution": "Some of these results are doubtful; see the notes after them.", "structure": {"cell": {"a": 5.469}, "sites": [["Ge", "1a", 0, 0, 0], ["Si", "3c", 0, 0.5, 0.5], ["Si", "4e", 0.2525, 0.2525, 0.2525]], "relaxed_in": "r²SCAN", "starting_structure": "a calculated one from the Materials Project"}, "values": {"host_band_gap_eV": 0.97, "stable_charges": [0], "further_charges_may_be_stable": true, "transition_levels": [], "formation_energy_with_fermi_level_at_valence_band_top_eV": {"+2": 4.35, "+1": 4.13, "0": 4.07, "-2": 6.02}, "formation_energy_with_fermi_level_in_mid_gap_eV": 4.07, "growth_for_these_energies": {"favours_the_defect": "most", "chemical_potentials_from_elements_at_0_K_eV": {"Si": 0.0}, "in_equilibrium_with": ["elemental Ge"]}}, "ground_state": {"method": "r²SCAN", "program": "our DFT code", "energy_above_hull_meV_per_atom": 4, "magnetic_order": "none"}, "notes_on_the_results": {"notes": ["Charges from +2 to −4 were calculated, in a supercell of 48 atoms whose images lie 9.5 Å apart. There, at one mean-value k-point, away from Γ, VASP relaxed 23 defect structures with PBEsol, and then, with r²SCAN, the best at each charge that the defect held. A relaxation stops, often at its first step in the second functional, once it is predicted to gain under 4 meV more in the first or 8 meV in the second, and that gain is counted. One that runs out of steps may have up to 50 meV left. The size correction (after Kumagai and Oba) uses a static permittivity of 12.0. Of two sites it is on the one that is lowest at a charge of 0, by 0.08 eV in PBEsol. Its other charges were started only there, and on another site its levels may differ.", "Aligned by the mean electrostatic potential, HSE06's valence-band top lies 0.25 eV below r²SCAN's, and its conduction-band bottom 0.11 eV above r²SCAN's, whose gap is 0.61 eV with the supercell's settings. Unless it is said below, a deep level stays put while those edges move, so its depth changes by that edge's shift.", "The defect seems to be neutral at every Fermi level, with no level in the gap. No positive state was found to be stable in the gap (though the crossing (+1/0) lies only 0.07 eV inside the valence band). No negative state was found to be stable in the gap (though the crossing (0/−2) lies only 0.01 eV inside the conduction band).", "At a charge of 0, its 4 nearest Si (at first 2.36 Å away) move about 0.25 Å inwards.", "At a charge of +2 it or the atoms near it can rearrange, but the best such structure that was found misses being stable by 0.28 eV where it comes nearest: its 4 nearest Si (at first 2.36 Å away) move by up to 0.3 Å outwards and 0.1 Å inwards.", "These energies put the crystal 4 meV per atom above its competing phases of other formulas, which is within the functional's error, so it is taken as level with them, which narrows the chemical potentials' range or fixes them.", "These further numbers aren't settled. A state at a charge of −1 isn't counted, since a carrier is too loosely held for this method to be trusted on its energy. If it is counted, then by r²SCAN's own states, at +2, +1, 0, −1, −2, −3 and −4, (0/−1) lies 0.01 eV below the conduction-band bottom. A carrier in a wide orbital is counted from its band edge there, and moves with it from r²SCAN to HSE06. The energy of so spread an electron depends on the cell. At its one k-point, the perfect crystal's lowest empty level lies 0.30 eV above the conduction-band bottom.", "A separate search, for the crystal's doping limits, found this defect lower, with a formation energy at the valence-band top of 4.71 eV at a charge of −1, though perhaps on another site. So a stable charge or a level may be missing or wrong here.", "These numbers aren't settled, and are only for information. With the Fermi level at the valence-band top, the formation energy came out at 7.59 eV at a charge of −3 and 9.94 eV at −4.", "The remaining notes are on the crystal's structure and ground state.", "At its size, the gap in r²SCAN is typically 20 to 40% too narrow, by our tests, and can be under half the real one."]}, "run_times": {"this_property": ["Our DFT code, r²SCAN single point (8 atoms, 54 k-points): 7 s on 4 vCPUs (Intel Xeon Platinum 8259CL).", "Our DFT code, HSE06 single point with band energies (8 atoms, 5×5×5 k-mesh, bands at 1 k-point): 12 s on 16 vCPUs (AMD EPYC).", "Our DFT code, r²SCAN single point with band energies (8 atoms, 108 k-points, bands at 4 k-points): 5 s on 4 vCPUs (AMD EPYC).", "Our DFT code, r²SCAN DFPT Γ-point phonons, permittivity and Born charges with their ground state (8 atoms, 256 k-points, further k-points of its own for the field's response): 77 s on 4 vCPUs (Intel Xeon 6975P-C).", "pydefect, finite-size charge corrections, 25 runs: 2 to 3 s each on 4 vCPUs (Intel Xeon), summing to 54 s.", "Its runs, timed or not, include those on the perfect crystal, and any on an element, but not those behind its hull of competing phases."]}}